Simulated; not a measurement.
{"formula": "WPt4Cu", "space_group": "C2/m", "property": "plasma frequency and Fermi velocity", "method": {"name": "r²SCAN", "program": "The DFT code and BoltzTraP2 26.3.1", "known_error": "In our tests on 28 metals, its plasma frequencies missed the measured ones by 13% in the median and were mostly too high, most of all in the magnets Fe and FeSn, at 1.7 and 2.6 times the measured."}, "notes": ["BoltzTraP2 interpolated the bands from 614 irreducible k-points. The sums over the Fermi surface are at 300 K, without spin–orbit coupling. The plasma frequency is Drude's, unscreened. All electrons are taken to have one mean free path λ, which isn't calculated. Correlations that make electrons heavier are left out."], "structure": {"cell": {"a": 11.967, "b": 2.754, "c": 5.518, "beta": 103.06}, "sites": [["W", "2a", 0, 0, 0], ["Pt", "4i", 0.342, 0, 0.1728], ["Pt", "4i", 0.3422, 0, 0.6675], ["Cu", "2c", 0, 0, 0.5]], "relaxed_in": "r²SCAN", "starting_structure": "a calculated one from the Alexandria database"}, "values": {"plasma_frequency_eV": 5.94, "rms_fermi_velocity_1e5_m_per_s": 6.19, "resistivity_times_mean_free_path_1e-16_ohm_m2": 9.12, "lowest_plasma_frequency_eV": 4.02, "highest_plasma_frequency_eV": 7.98, "resistivity_times_mean_free_path_along_best_axis_1e-16_ohm_m2": 5.25, "resistivity_times_mean_free_path_along_worst_axis_1e-16_ohm_m2": 17.2}, "ground_state": {"method": "r²SCAN", "program": "dft", "energy_above_hull_meV_per_atom": 58, "magnetic_order": "none"}, "notes_on_the_results": {"notes": ["The plasma frequency is 7.98 eV along b, 5.10 along c and 4.02 normal to the bc plane, with a root mean square of 5.94. On their own k-mesh, these sums have 0.52 states per eV and atom at the Fermi level.", "The resistivity times λ is 5.25 × 10⁻¹⁶ Ω m² along b, 12.4 at 6° from the normal to the ab plane and 17.2 at 6° from a, with a harmonic mean of 9.12."]}, "run_times": {"this_property": ["r²SCAN single point with band energies, 3 runs (6 atoms, 600 k-points): from 11 s (bands at 262 k-points) to 12 s (bands at 320 k-points) on 16 vCPUs (AMD EPYC), summing to 34 s.", "BoltzTraP2, band interpolation and Boltzmann transport, 2 runs (6 atoms, 7 bands): 9 s (262 irreducible k-points) and 9 s (614 irreducible k-points) on 4 vCPUs (AMD EPYC).", "Together these used 10 vCPU-minutes."]}}